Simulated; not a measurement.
{"formula": "Hg2P3Cl", "space_group": "C2/c", "property": "surface energy and band edges", "of": {"face": "(1 1 0)", "termination": "P, with Hg at 0.48 Å beneath it as cut"}, "method": {"name": "r²SCAN on a slab, with HSE06 for the band edges that are marked so", "program": "dft", "known_error": "In our tests on ten faces, ionisation energies were on average 0.4 eV off in HSE06 and 0.8 in r²SCAN, and up to 1.1 and 1.7 too low (MgO), and seven faces' affinities 0.3 and 0.4 eV off on average, and up to 0.9 and 1.2; the surface energy is untested."}, "notes": ["The cut breaks 8.8 P–P (2.20 Å) and 4.4 Hg–Cl (3.04 Å) bonds per nm², for the two new faces together.", "The slab is bare and stoichiometric. A learned potential (PET-OMat) chose its cut and starting positions, from which r²SCAN relaxed it, with its middle held. A reconstruction may have been missed.", "The values leave out spin–orbit coupling.", "The remaining notes are on the crystal's structure and ground state.", "The gap in r²SCAN is typically 20 to 30% too narrow, by our tests."], "caution": "Some of these results are doubtful; see the notes after them.", "values": {"surface_energy_J_per_m2": 0.52, "ionisation_energy_eV": 5.66, "electron_affinity_eV": 4.28, "ionisation_energy_hse06_eV": 5.9, "electron_affinity_hse06_eV": 4.16, "gap_at_face_eV": 1.38, "tensile_surface_stress_averaged_over_directions_N_per_m": 0.6, "outer_atoms_move_out_from_slab_middle_A": {"P": 0.04}}, "structure": {"cell": {"a": 7.902, "b": 8.888, "c": 7.697, "beta": 97.99}, "sites": [["Hg", "8f", 0.2238, 0.1352, 0.1673], ["P", "4e", 0, 0.306, 0.25], ["P", "8f", 0.117, 0.4426, 0.4736], ["Cl", "4e", 0, 0.8722, 0.25]], "relaxed_in": "r²SCAN", "starting_structure": "a calculated one from the Materials Project", "slab": {"atoms": 36, "thickness_A": 17.6, "surface_cell": {"a": 5.95, "b": 7.7, "gamma": 95.3}}}, "ground_state": {"method": "r²SCAN", "program": "dft", "energy_above_hull_meV_per_atom": 0, "magnetic_order": "none"}, "notes_on_the_results": {"notes": ["Relaxing forms new P–P bonds of 2.21 Å in place of severed ones.", "It moves P atoms by up to 2.6 Å, so the values are of a face that has rearranged, and may no longer end as it was cut.", "The final run, on a finer mesh than the relaxation's, leaves forces of up to 0.09 eV/Å, so the moves are rough."]}, "run_times": {"this_property": ["The learned potential PET-OMat, first guess at the structure, which DFT may not use (12 atoms): 10 s on 4 vCPUs (AMD EPYC).", "The learned potential PET-OMat, screening and relaxations of candidate slabs, 3 runs (at most 128 atoms): from 85 s (1 face) to 9.7 min (15 faces) on 16 vCPUs (AMD EPYC), summing to 13 min.", "r²SCAN single point, 10 runs: from 14 s (24 atoms, 12 k-points, cell with vacuum) to 3.0 min (60 atoms, 60 k-points, cell with vacuum) on 16 vCPUs (AMD EPYC), summing to 8.9 min.", "r²SCAN single point, 5 runs: from 12 s (12 atoms, 60 k-points) to 37 s (36 atoms, 4 k-points, cell with vacuum) on 4 vCPUs (AMD EPYC), summing to 95 s.", "r²SCAN relaxation in a fixed cell, 7 runs (cell with vacuum): from 20 s (24 atoms, 9 k-points, 8 steps) to 2.1 min (60 atoms, 28 k-points, 7 steps) on 16 vCPUs (AMD EPYC), summing to 6.2 min.", "HSE06 single point with band energies (12 atoms, 63 k-points, bands at 3 k-points): 23 s on 16 vCPUs (AMD EPYC).", "r²SCAN single point with band energies, 2 runs (12 atoms, bands at 1 k-point): 8 s (30 k-points) and 10 s (63 k-points) on 4 vCPUs (AMD EPYC).", "r²SCAN single point with band energies, 2 runs (cell with vacuum): 45 s (36 atoms, 12 k-points, bands at 29 k-points) and 61 s (60 atoms, 9 k-points, bands at 16 k-points) on 16 vCPUs (AMD EPYC).", "HSE06 single point, 3 runs (cell with vacuum): from 33 s (24 atoms, 6 k-points) to 2.3 min (36 atoms, 12 k-points) on 16 vCPUs (AMD EPYC), summing to 3.9 min.", "Together these used 9.2 vCPU-hours.", "These runs were for 4 cuts of its faces together."]}}